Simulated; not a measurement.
{"series": "Ag adatoms on faces of Nb", "what_changes": "the face", "about": "These values are gathered from the members' own records, and the series may have further members that aren't given here. A pair of members is compared in the methods that have both. The methods disagree on it if two put it in opposite orders, each by more than any stated margin, and it's otherwise too close to tell if one is within that margin. Signs are counted likewise. A percentage is null where the mean size is within the margin. Agreement between methods doesn't show that they're right.", "quantities": [{"quantity": "barrier for hopping, in the easiest direction, in eV", "methods_and_checks": ["Plane-wave PAW in the DFT code. Sites and paths were searched on a learned potential that was corrected to each member's first method, and were converged in every semilocal one, while any hybrid's values are single points. A barrier for hopping is the highest saddle on the lowest route that was found from the adatom's lowest site to a copy of it, less that site's energy. On flat faces, mostly of metals, r²SCAN+rVV10's barriers have a median error of 26% against 87 measurements, which misses our mark of 20%."], "members": [{"member": "Nb(100)", "r²SCAN+rVV10": 0.532, "PBEsol": 0.557, "RPBE": 0.39}, {"member": "Nb(110)", "r²SCAN+rVV10": 0.24, "PBEsol": 0.25, "RPBE": 0.2}], "agreement": {"margin": 0.02, "all methods": {"on_each_member's_sign": {"agree": 2, "disagree": 0}, "on_each_pair's_order": {"agree": 1, "disagree": 0}}, "PBEsol against r²SCAN+rVV10": {"on_each_member's_sign": {"agree": 2, "disagree": 0}, "on_each_pair's_order": {"agree": 1, "disagree": 0}, "mean_difference": 0.0175, "mean_absolute_difference_as_percent_of_the_mean_size": 4.5, "mean_absolute_difference_in_changes_between_members_as_percent_of_their_mean_size": 5.1}, "RPBE against r²SCAN+rVV10": {"on_each_member's_sign": {"agree": 2, "disagree": 0}, "on_each_pair's_order": {"agree": 1, "disagree": 0}, "mean_difference": -0.091, "mean_absolute_difference_as_percent_of_the_mean_size": 23.6, "mean_absolute_difference_in_changes_between_members_as_percent_of_their_mean_size": 34.9}}}, {"quantity": "adsorption energy, in eV", "methods_and_checks": ["Plane-wave PAW in the DFT code. Sites and paths were searched on a learned potential that was corrected to each member's first method, and were converged in every semilocal one, while any hybrid's values are single points. An adsorption energy is from the clean slab and the free atom, and is negative where the atom binds. Against 26 measured adsorption energies of metal atoms, nearly all on metals, r²SCAN+rVV10's median error is 26% (0.53 eV; always guessing the measured median gives 15%), and it binds too strongly in 21. That misses our mark of 10%."], "members": [{"member": "Nb(100)", "r²SCAN+rVV10": -3.215, "PBEsol": -3.232, "RPBE": -2.404}, {"member": "Nb(110)", "r²SCAN+rVV10": -3.166, "PBEsol": -3.112, "RPBE": -2.361}], "agreement": {"margin": 0.02, "all methods": {"on_each_member's_sign": {"agree": 2, "disagree": 0}, "on_each_pair's_order": {"agree": 1, "disagree": 0}}, "PBEsol against r²SCAN+rVV10": {"on_each_member's_sign": {"agree": 2, "disagree": 0}, "on_each_pair's_order": {"agree": 1, "disagree": 0}, "mean_difference": 0.0185, "mean_absolute_difference_as_percent_of_the_mean_size": 1.1, "mean_absolute_difference_in_changes_between_members_as_percent_of_their_mean_size": 144.9}, "RPBE against r²SCAN+rVV10": {"on_each_member's_sign": {"agree": 2, "disagree": 0}, "on_each_pair's_order": {"agree": 1, "disagree": 0}, "mean_difference": 0.808, "mean_absolute_difference_as_percent_of_the_mean_size": 25.3, "mean_absolute_difference_in_changes_between_members_as_percent_of_their_mean_size": 12.2}}}]}